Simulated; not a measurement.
{"formula": "CsAuCl3", "space_group": "I4/mmm", "property": "electronic permittivity and Born charges", "method": {"name": "HSE06 perturbation theory, with the ions held, on the structure from r²SCAN+rVV10", "program": "dft", "known_error": "In our tests of HSE06 on 19 crystals without moments, the electronic permittivity was typically 2% from the measured one, and at worst 35% too low."}, "notes": ["The indices and the reflectance, at normal incidence, hold well below the gap and above the vibrations, and the polarisability is by Clausius and Mossotti's relation. A single permittivity is a mean over directions, and the single index and the reflectance follow from the mean electronic permittivity. The principal indices are listed lowest first, and the birefringence is their spread.", "Tensors have x along a and y in the plane of a and b, and a Born tensor is that of the atom at its site's listed position, with a row for each direction of the field. An element's sites are numbered in the structure's order.", "The structure's stability wasn't tested in HSE06.", "The values leave out spin–orbit coupling."], "caution": "Some of these results are doubtful; see the notes after them.", "values": {"electronic_permittivity": 6.91, "refractive_index": 2.63, "principal_refractive_indices": [1.816, 2.952, 2.952], "birefringence": 1.136, "reflectance_below_the_gap": 0.201, "electronic_polarisability_Å3_per_formula_unit": 23.0, "electronic_permittivity_tensor": [[8.71, 0, 0], [0, 8.71, 0], [0, 0, 3.3]], "born_charges_e": [{"site": "Cs", "mean": 1.37, "tensor": [[1.39, 0, 0], [0, 1.39, 0], [0, 0, 1.35]]}, {"site": "Au1", "mean": -0.22, "tensor": [[-1.18, 0, 0], [0, -1.18, 0], [0, 0, 1.7]]}, {"site": "Au2", "mean": 2.3, "tensor": [[2.97, 0, 0], [0, 2.97, 0], [0, 0, 0.96]]}, {"site": "Cl1", "mean": -1.17, "tensor": [[-0.99, 0, 0], [0, -0.99, 0], [0, 0, -1.53]]}, {"site": "Cl2", "mean": -0.62, "tensor": [[-0.65, -0.58, 0], [-0.58, -0.65, 0], [0, 0, -0.58]]}]}, "structure": {"cell": {"a": 7.342, "c": 10.799}, "sites": [["Cs", "4d", 0, 0.5, 0.25], ["Au", "2a", 0, 0, 0], ["Au", "2b", 0, 0, 0.5], ["Cl", "4e", 0, 0, 0.2143], ["Cl", "8h", 0.2744, 0.2744, 0]], "relaxed_in": "r²SCAN+rVV10", "starting_structure": "a measured one from the Crystallography Open Database"}, "ground_state": {"method": "r²SCAN+rVV10", "program": "dft", "energy_above_hull_meV_per_atom": 0, "magnetic_order": "none"}, "notes_on_the_results": {"notes": ["The DFT code puts the error of ε∞ from its k-points at 0.17, or 2.5% of its mean, which is within the 5% that we allow.", "Where the gap without exact exchange is narrow or closed, as it is here, HSE06's electronic permittivity can be far off.", "The remaining notes are on the crystal's structure and ground state.", "In our tests on compounds of Rh, Ir, Pd, Pt or Au with oxygen or a halogen, so narrow a gap in r²SCAN+rVV10 was typically 45 to 65% narrower than HSE06's, which may itself be too wide."]}, "run_times": {"this_property": ["HSE06 single point (10 atoms, 3×3×3 k-mesh): 14 s on 16 vCPUs (AMD EPYC).", "HSE06 DFPT permittivity and Born charges with their ground state (10 atoms, 3×3×3 k-mesh, 8×8×8 non-uniform k-mesh for the field's response in a reduced basis, 2×2×2 k-mesh for the exact exchange in that response): 9.6 min on 32 vCPUs (AMD EPYC).", "Together these used 5.2 vCPU-hours."]}}